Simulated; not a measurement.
{"formula": "NaAgMnI4", "space_group": "I-4", "property": "relaxed structure and formation energy", "method": {"name": "r²SCAN+U+rVV10 (U = 1.7 eV on Mn)", "program": "our DFT code", "known_error": "On oxides and halides with a U in our tests, it missed measured formation enthalpies by 0.03 eV per atom and volumes by 2% on average. Its competing phases and elements may have used any of our builds. Put on one zero, their energies agreed within 0.13 meV per atom in nine of ten, but about one magnetic run in fifty ended in another state."}, "notes": ["A learned potential took the relaxation's first steps, and DFT finished it. No distortion of lower symmetry was looked for, except any that an order of spins or orbitals brings, so the crystal may be unstable against one.", "The values with spin–orbit coupling rest on a further run, with no atom moved and the spins started along c. All the others leave it out. In our tests on six compounds, our DFT code and VASP differed by 0.01 eV per atom on average in the coupling's effect on the formation energy.", "The hull is built from a list of measured and predicted phases of these elements, in the same method. Most of those were relaxed by a learned potential and then loosely by DFT, which in a few left the potential's cell as it was.", "The energies of the metals with a U, and of O₂, F₂ and Cl₂, each have a shift that is fitted to measured formation enthalpies.", "The formation energy is relative to bcc Na, fcc Ag, Mn's fitted energy and solid I₂.", "Our list of phases has no other structure of this formula, so none was compared.", "In our tests on five chlorides and bromides, the gap in r²SCAN with a U was up to 1.5 eV too narrow.", "With spin–orbit coupling a gap in r²SCAN+U+rVV10 is usually too narrow, so it needn't be nearer the real one than the gap without.", "r²SCAN+U+rVV10 can choose the wrong magnetic order, or give one to a crystal that really has none."], "caution": "Some of these results are doubtful; see the notes after them.", "structure": {"cell": {"a": 6.698, "c": 11.973}, "sites": [["Na", "2a", 0, 0, 0], ["Ag", "2c", 0, 0.5, 0.25], ["Mn", "2b", 0, 0, 0.5], ["I", "8g", 0.2169, 0.2425, 0.6358]], "relaxed_in": "r²SCAN+U+rVV10 (U = 1.7 eV on Mn)", "before_relaxation": {"source": "a calculated one, made by putting other elements into a structure from the Materials Project or the Crystallography Open Database and relaxing it with the learned potential PET-OMat", "space_group": "I-4", "cell": {"a": 6.847, "c": 12.516}, "sites": [["Na", "2a", 0, 0, 0], ["Ag", "2c", 0, 0.5, 0.25], ["Mn", "2b", 0, 0, 0.5], ["I", "8g", 0.2236, 0.2251, 0.6295]]}}, "values": {"formation_energy_eV_per_atom": -0.794, "energy_above_hull_meV_per_atom": 67, "band_gap_eV": 3.05, "gap_is_direct": true, "least_direct_gap_eV": 3.05, "density_g_per_cm3": 4.29, "volume_Å3_per_atom": 38.37, "magnetic_order": "ferromagnetic", "kind_of_order_is_decided_in_this_method": false, "net_moment_μB_per_formula_unit": 5.0, "formation_energy_with_spin_orbit_eV_per_atom": -0.778, "band_gap_with_spin_orbit_eV": 2.82, "dimensions_of_bonding": 3, "is_polar": false, "nearest_neighbours_Å": {"Mn–I": 2.72, "Ag–I": 2.85, "Na–I": 3.04}, "neighbours": {"Na": "4 I at 3.04 Å [NaI₄ tetrahedron, angles 107 to 115°]", "Ag": "4 I at 2.85 Å [AgI₄ tetrahedron, angles 103 to 123°]", "Mn": "4 I at 2.72 Å [MnI₄ tetrahedron]", "I": "1 Mn at 2.72 Å, 1 Ag at 2.85 Å and 1 Na at 3.04 Å"}, "lowest_mixture_of_other_formulas": [{"formula": "MnI2", "space_group": "P-3m1", "share_of_atoms": 0.429, "formation_energy_eV_per_atom": -0.848, "structure_is_from": "the Materials Project"}, {"formula": "AgI", "space_group": "P6_3mc", "share_of_atoms": 0.286, "formation_energy_eV_per_atom": -0.269, "structure_is_from": "the Materials Project"}, {"formula": "NaI", "space_group": "Fm-3m", "share_of_atoms": 0.286, "formation_energy_eV_per_atom": -1.472, "structure_is_from": "the Materials Project"}], "energy_above_that_mixture_meV_per_atom": 67}, "notes_on_the_results": {"notes": ["Another state ties with parallel spins, which are shown by convention.", "The lowest orders that were compared lie within 1 meV per magnetic atom of each other, so in this method the crystal would order only below about 10 K, if at all, unless other pairs of spins couple more strongly.", "Through its 4 I, Na shares corners with 4 Ag and 4 Mn. Through its 4 I, Ag shares corners with 4 Na and 4 Mn. Through its 4 I, Mn shares corners with 4 Na and 4 Ag.", "The magnetic order is undecided, since the lowest states are too close to rank with confidence.", "The gap depends on the order: in r²SCAN+U+rVV10 and on the same k-points, another state, with opposed spins and no net moment, has a gap that is 0.29 eV wider.", "Occupations of the d shells' natural orbitals, out of 1 for each spin, with U = 1.7 eV on Mn: Mn, majority 1.00 × 5 and minority 0.08 × 2, 0.07, 0.03 × 2.", "The band gap is direct, at Γ. Both edges of the gap belong to the majority spin."]}, "run_times": {"relaxation_and_ground_state": ["Our DFT code, r²SCAN+U+rVV10 single point, 6 runs (spin-polarised): from 16 s (7 atoms, 32 k-points, light settings) to 36 s (14 atoms, 16 k-points, light settings) on 4 vCPUs (Intel Xeon), summing to 2.6 min.", "Our DFT code, r²SCAN+U+rVV10 single point (14 atoms, 32 k-points, spin-polarised, light settings): 43 s on 16 vCPUs (Intel Xeon).", "Our DFT code, r²SCAN+U+rVV10 relaxation (7 atoms, 32 k-points, spin-polarised, 7 steps): 45 s on 4 vCPUs (Intel Xeon).", "Our DFT code, r²SCAN+U+rVV10 relaxation, 2 runs (spin-polarised, 2 steps): 17 s (7 atoms, 144 k-points) and 30 s (14 atoms, 72 k-points) on 16 vCPUs (Intel Xeon).", "Our DFT code, r²SCAN+U+rVV10 single point with band energies, 2 runs (7 atoms, 144 k-points, spin-polarised): 16 s (bands at 15 k-points) and 25 s (bands at 49 k-points) on 16 vCPUs (Intel Xeon).", "Our DFT code, r²SCAN+U+rVV10 single point with band energies, 3 runs (7 atoms, spin-polarised): from 25 s (3×3×3 k-mesh, bands at 12 k-points) to 56 s (144 k-points, bands at 3 k-points) on 4 vCPUs (Intel Xeon), summing to 2.1 min.", "Our DFT code, r²SCAN+U+rVV10+SOC single point with band energies, 2 runs (7 atoms, 3×3×3 k-mesh): 17 s (with a search for the band edges over many further k-points) and 18 s (bands at 12 k-points) on 16 vCPUs (Intel Xeon).", "Together these used 66 vCPU-minutes."]}}